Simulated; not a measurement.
{"formula": "Rb3Pr2PmS6", "space_group": "C2/m", "property": "relaxed structure and formation energy", "method": {"name": "r²SCAN+rVV10", "program": "our DFT code"}, "notes": ["A learned potential took the relaxation's first steps, and DFT finished it. No distortion of lower symmetry was looked for, except any that an order of spins or orbitals brings, so the crystal may be unstable against one.", "The hull is built from a list of measured and predicted phases of these elements, in the same method. Most of those were relaxed by a learned potential and then loosely by DFT, which in a few left the potential's cell as it was.", "The density takes Pm's mass number as 145.", "A label such as Rb1 counts that element's sites, in the structure's order.", "The formation energy is relative to bcc Rb, double hcp Pr, double hcp Pm and orthorhombic S₈.", "Our list of phases has no other structure of this formula, so none was compared.", "Pr and Pm are calculated as trivalent, with their 4f electrons held in the core, so those moments and levels are left out. Their PAW files are pslibrary's, regenerated with an added f projector that was set by agreement with VASP.", "Holding 4f in the core leaves false steps in formation energy from one lanthanide to the next. The energy above the hull mostly cancels these steps. A frozen 4f shell overstates the lanthanides' contraction. In our r²SCAN tests against measured cells, insulators' volumes were typically 2% too large with Pr or Nd and 1 to 2% too small with Dy to Tm, against 0.5% too large with Y, La or Lu.", "Promethium has no stable isotope, so this crystal is radioactive.", "The gap in r²SCAN+rVV10 is usually too narrow, but the 4f levels that are left out, above all Pr's and Tb's, can really lie inside a wide gap, and make the real one narrower still."], "values": {"formation_energy_eV_per_atom": -2.126, "energy_above_hull_meV_per_atom": 1, "band_gap_eV": 2.53, "gap_is_direct": false, "least_direct_gap_eV": 2.8, "density_g_per_cm3": 4.14, "volume_Å3_per_atom": 29.24, "magnetic_order_without_4f_moments": "none", "dimensions_of_bonding": 3, "is_polar": false, "nearest_neighbours_Å": {"Pm–S": 2.85, "Pr–S": 2.88, "Rb–S": 3.32}, "neighbours": {"Rb1": "6 S (4 at 3.32 and 2 at 3.35 Å) [RbS₆ octahedron, angles 77 to 103°]", "Rb2": "6 S (2 at 3.32, 2 at 3.33 and 2 at 3.35 Å) [RbS₆ octahedron, angles 77 to 102°]", "Pr": "6 S at 2.88 Å [PrS₆ octahedron, angles 85 to 94°]", "Pm": "6 S at 2.85 Å [PmS₆ octahedron, angles 86 to 94°]", "S1": "1 Pm at 2.85 Å, 2 Pr at 2.88 Å and 3 Rb (2 at 3.33 and 1 at 3.35 Å)", "S2": "1 Pm at 2.85 Å, 2 Pr at 2.88 Å and 3 Rb (2 at 3.32 and 1 at 3.35 Å)"}, "lowest_mixture_of_other_formulas": [{"formula": "RbPrS2", "space_group": "R-3m", "share_of_atoms": 0.667, "formation_energy_eV_per_atom": -2.118, "structure_is_from": "the Materials Project"}, {"formula": "RbPmS2", "space_group": "R-3m", "share_of_atoms": 0.333, "formation_energy_eV_per_atom": -2.145, "structure_is_by_analogy": true}], "energy_above_that_mixture_meV_per_atom": 1}, "structure": {"cell": {"a": 7.286, "b": 12.621, "c": 8.01, "beta": 107.65}, "sites": [["Rb", "2a", 0, 0, 0], ["Rb", "4g", 0, 0.3328, 0], ["Pr", "4h", 0, 0.1667, 0.5], ["Pm", "2d", 0, 0.5, 0.5], ["S", "4i", 0.2373, 0, 0.7006], ["S", "8j", 0.2316, 0.3352, 0.7007]], "relaxed_in": "r²SCAN+rVV10", "before_relaxation": {"source": "a calculated one from the Alexandria database", "space_group": "C2/m", "cell": {"a": 7.338, "b": 12.709, "c": 8.103, "beta": 107.57}, "sites": [["Rb", "2a", 0, 0, 0], ["Rb", "4g", 0, 0.3329, 0], ["Pr", "4h", 0, 0.1666, 0.5], ["Pm", "2d", 0, 0.5, 0.5], ["S", "4i", 0.2362, 0, 0.6977], ["S", "8j", 0.2308, 0.3351, 0.6976]]}}, "notes_on_the_results": {"notes": ["Through its 6 S, Pr shares edges with 3 Pr and 3 Pm. Through its 6 S, Pm shares edges with 6 Pr. That count leaves out Rb.", "No moments survive from a start with parallel spins.", "The band gap is indirect, from Γ to the zone-boundary point k = (0, 1, 0). The least direct gap lies at a point near k = (0.5, 0.39, −0.47). Here k is in the reciprocal axes of the conventional cell."], "on_the_method": {"known_error": "On compounds with a large volume per atom in our tests, it missed measured formation enthalpies by 0.06 eV per atom and volumes by 1.7% on average. Its competing phases and elements may have used any of our builds. Put on one zero, their energies agreed within 0.13 meV per atom in nine of ten, but about one magnetic run in fifty ended in another state."}}, "run_times": {"relaxation_and_ground_state": ["The learned potential PET-OMat, first guess at the structure, which DFT may not use (12 atoms): 9 s on 4 vCPUs (AMD EPYC).", "Our DFT code, r²SCAN+rVV10 single point (12 atoms, 24 k-points, spin-polarised): 22 s on 4 vCPUs (Intel Xeon).", "Our DFT code, r²SCAN+rVV10 single point (12 atoms, 108 k-points): 10 s on 16 vCPUs (Intel Xeon).", "Our DFT code, r²SCAN+rVV10 relaxation (12 atoms, 24 k-points, 4 steps): 6 s on 16 vCPUs (AMD EPYC).", "Our DFT code, r²SCAN+rVV10 single point with band energies, 3 runs (12 atoms, 30 k-points): from 11 s (bands at 36 k-points) to 17 s (bands at 77 k-points) on 16 vCPUs (Intel Xeon), summing to 39 s.", "Together these used 17 vCPU-minutes."]}}